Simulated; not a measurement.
{"formula": "AlSe", "space_group": "P-6m2", "property": "large polarons", "method": {"name": "r²SCAN+rVV10, by Fröhlich's model and Feynman's solution of it, from the band masses, the Born charges and the vibrations at Γ, with the response to a field in r²SCAN", "program": "dft", "known_error": "In our tests on six simple semiconductors and halides, the electrons' coupling lay within 20% of the value that follows from measurements in five (listed by Devreese, arXiv:cond-mat/0004497) and was half of it in CuCl (whose measured phonon we took from memory), and holes, edges of d or f bands and compounds of Pb, Bi or Po weren't tested."}, "notes": ["Spin–orbit coupling is left out. Where an edge is made of the levels of Se, other than s levels, it can change that carrier's mass severalfold, and the other values change with the mass.", "Masses are in electron masses, at the polar phonons' energy from each band edge, and α is the Fröhlich coupling. The model leaves out short-range forces, which can trap a carrier whatever its α.", "Here k is in the reciprocal vectors of the cell that is given.", "The remaining notes are on the crystal's structure and ground state.", "The gap in r²SCAN+rVV10 is typically 20 to 30% too narrow, by our tests."], "structure": {"cell": {"a": 3.747, "c": 16.442}, "sites": [["Al", "2g", 0, 0, 0.0784], ["Al", "2h", "1/3", "2/3", 0.4216], ["Se", "2g", 0, 0, 0.352], ["Se", "2i", "2/3", "1/3", 0.148]], "relaxed_in": "r²SCAN+rVV10", "starting_structure": "a calculated one from the Alexandria database"}, "values": {"electron_frohlich_coupling": 0.596, "electron_polaron_binding_meV": 25, "electron_polaron_mass_m_e": 0.73, "hole_frohlich_coupling": 0.696, "hole_polaron_binding_meV": 30, "hole_polaron_mass_m_e": 0.65, "mean_longitudinal_polar_phonon_meV": 42}, "ground_state": {"method": "r²SCAN+rVV10", "program": "dft", "energy_above_hull_meV_per_atom": 11, "magnetic_order": "none"}, "notes_on_the_results": {"notes": ["ε∞ is 5.94 and ε₀ is 7.68, and 1/ε∞ − 1/ε₀, as a mean over directions, is 0.0365. The longitudinal polar modes that screen most lie at about 42 meV.", "Electrons, at M: the conductivity mass is 0.63, and α uses ⟨√m⟩² = 0.87. Summed over the polar modes, α is 0.60, and with a mean phonon of 42 meV the length √(ħ/2mω) is 10.2 Å. The polaron is bound by 25.4 meV, and its mass is 0.73. With the band's anisotropy, the coupling adds to the polaron's mass, to first order, as α = 0.81 would in a round band. By direction and band, the masses run from about 0.28 to 1.9 or more, so one mass stands for them only roughly. Another valley at a point near k = (0.33, 0.33, 0.49), 0.14 eV further from the gap, is left out.", "Holes, at Γ: the conductivity mass is 0.53, and α uses ⟨√m⟩² = 0.99. Summed over the polar modes, α is 0.70, and with a mean phonon of 43 meV the length √(ħ/2mω) is 9.5 Å. The polaron is bound by 30.0 meV, and its mass is 0.65. With the band's anisotropy, the coupling adds to the polaron's mass, to first order, as α = 1.15 would in a round band. By direction and band, the masses run from about 0.17 to 4.6 or more, so one mass stands for them only roughly.", "Each band within 0.12 eV of an edge is calculated out to 0.4 Å⁻¹ from it, and interpolated smoothly between the calculated directions. The conductivity mass is from the carriers' mean squared speed in those bands, by Boltzmann's weights. Their kT is set to two fifths of the phonons' energy, so that a parabolic band's current would be carried at that energy.", "For the coupling and the range of masses, a band is taken as a parabola in each direction, which understates α and the polaron's mass where it flattens further out. Where it doesn't reach the phonons' energy, the parabola is fitted where it comes nearest to that, and is rough. In the coupling, a split-off band counts by its Boltzmann factor at 300 K, or is left out if it's over 0.04 eV away and flat in some direction. A polaron's mass is the conductivity mass times the factor that Feynman's whole solution gives for the ellipsoid that best fits its band."]}, "run_times": {"this_property": ["r²SCAN+rVV10 finite-difference Γ-point phonons with their ground state (8 atoms, 98 k-points): 49 s on 16 vCPUs (Intel Xeon).", "r²SCAN DFPT permittivity and Born charges with their ground state (8 atoms, 98 k-points, further k-points of its own for the field's response): 34 s on 4 vCPUs (AMD EPYC).", "r²SCAN+rVV10 single point with band energies, 5 runs (8 atoms, 72 k-points): from 14 s (bands at 3 k-points) to 29 s (bands at 49 k-points) on 4 vCPUs (Intel Xeon), summing to 92 s.", "Together these used 21 vCPU-minutes."]}}